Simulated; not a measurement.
{"formula": "LaMnNi4", "space_group": "P-6m2", "property": "magnetocrystalline anisotropy and orbital moments", "method": {"name": "r²SCAN with spin–orbit coupling, in the projected form, by second variation, summed by tetrahedra", "program": "dft", "known_error": "On 20 ferromagnetic metals in our tests, given their measured structures and orders, it had the measured easy direction for 16 and the anisotropy constant within a factor of two for 10, but another order can reverse its sign. r²SCAN has no unique form for spins that can tilt. On 60 random magnets with small cells, in the DFT code but with smearing, older PAW data and coarser k-meshes, the spin–orbit part in its multicollinear form, which we trust less, differed from the projected form's by a median of 21%, and had the other sign for 6. In the projected form, second variation came within 10% of self-consistent runs for 56 of the 58 of those that had both."}, "notes": ["The anisotropy is for 0 K, and includes the dipolar energy. We haven't tested the orbital moments against measurements.", "An element's sites are numbered as they come in the structure.", "The remaining notes are on the crystal's structure and ground state.", "r²SCAN can give a metal moments that are too large, or that the real one lacks, and can choose the wrong order."], "caution": "Some of these results are doubtful; see the notes after them.", "structure": {"cell": {"a": 5.08, "c": 3.952}, "sites": [["La", "1a", 0, 0, 0], ["Mn", "1c", "1/3", "2/3", 0], ["Ni", "1e", "2/3", "1/3", 0], ["Ni", "3k", 0.5043, 0.4957, 0.5]], "relaxed_in": "r²SCAN", "starting_structure": "a calculated one from the Materials Project"}, "values": {"anisotropy_constant_MJ_per_m3": -0.031, "anisotropy_energy_meV_per_magnetic_atom": -0.017, "easy_plane_at_right_angles_to": "c", "direction_is_clear_of_the_k_point_error": false, "spin_magnetisation_T": 0.65, "orbital_moments_μB": {"spins along c": {"La": -0.013, "Mn": 0.003, "Ni1": 0.045, "Ni2": 0.034}, "spins along a": {"La": -0.007, "Mn": 0.012, "Ni1": 0.037, "Ni2": 0.028}}}, "ground_state": {"method": "r²SCAN", "program": "dft", "energy_above_hull_meV_per_atom": 47, "magnetic_order": "ferromagnetic"}, "notes_on_the_results": {"notes": ["Spin–orbit coupling is added to the collinear state by second variation. In r²SCAN the spin moments within atomic spheres are La −0.10, Mn 3.57, Ni1 0.41, Ni2 0.46 μB. The magnetic atoms are taken to be those of Mn.", "The spins come out lying in the plane at right angles to c. Along c they cost 0.0171 meV per magnetic atom more, so K = −0.031 MJ/m³, to within about 0.050 from the k-points and how they are summed. K is too near its error, so which direction is easier isn't settled.", "In meV per magnetic atom, the energy along a less that along c is made of −0.016 from spin–orbit coupling in second variation with smearing, −0.049 from removing the smearing and +0.048 from the dipolar fields between the atoms (without a sample's shape). Half the change in each element's spin–orbit energy is La +0.090, Mn −0.236, Ni +0.112. That splits what two elements cause together equally between them, and would add up to the first part if second order were exact. The shares leave out what removing the smearing adds, so they are at best a rough guide to which element causes the anisotropy.", "Orbital moments are means over a site's atoms, projected on orthogonalised (Löwdin) atomic orbitals, in second variation, and positive where parallel to the atom's spin.", "The anisotropy field 2|K|/M would be 0.120 T, but no field, magnetic hardness or energy product is given as a value, since K's sign isn't settled.", "The elements' parts nearly cancel, so second variation may be far off a self-consistent result.", "The dipolar part is summed over the spin density of the run without spin–orbit coupling. It leaves out each atom's field on itself, taking an atom to be all the points that lie nearest to it. With touching spheres as the atoms, it would be +0.043 meV per magnetic atom, in place of +0.048.", "In its projected form, r²SCAN sees the spin density only along the direction that is being tested, so a tilt of the spins away from that direction has no exchange field.", "By the DFT code's own check, second variation's spin–orbit part may be off even in sign, through terms of higher order in the coupling or too coarse a k-mesh.", "The finest k-mesh has 5,120 points. The directions' energies are summed on it by tetrahedra, which have no smearing but converge more slowly with the k-mesh. The density, the spin and orbital moments and the elements' shares have a Gaussian smearing of 0.1 eV. The PAW data and the cutoff, of 528 eV, are the defaults of the DFT code.", "The remaining notes are on the crystal's structure and ground state.", "Another structure of this formula, one built by analogy with a form of LaNi₄Rh, in space group Cmmm, lies 28 meV per atom below the crystal."]}, "run_times": {"this_property": ["r²SCAN single point (6 atoms, 640 k-points, spin-polarised): 54 s on 4 vCPUs (Intel Xeon).", "NumPy and SciPy, dipolar sum over the spin density: 4 s on 4 vCPUs (Intel Xeon).", "r²SCAN single point with force-theorem magnetic anisotropy, continued from the converged state (6 atoms, 640 k-points, 5,120-point k-mesh for the non-self-consistent bands, spin-polarised): 7.0 min on 4 vCPUs (Intel Xeon).", "Together these used 32 vCPU-minutes."]}}